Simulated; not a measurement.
{"formula": "Ag2VO2(PO4)", "space_group": "C2/m", "property": "shifts of the vibrations at Γ with pressure", "method": {"name": "harmonic modes at Γ, from force constants by perturbation theory in r²SCAN, in cells with 2% less and more volume, with the shape and atoms relaxed", "program": "The DFT code, with our own scripts for the modes and their slopes", "known_error": "In our tests on 14 insulators without moments, half of 62 measured slopes, all under 10 cm⁻¹ per GPa, were met within 0.4, and nine in ten within 1.1."}, "notes": ["A Grüneisen parameter is −d ln ν/d ln V, and a slope is that times the frequency over the bulk modulus, both at zero pressure and 0 K.", "A line whose frequency is imaginary or zero is given no shift.", "Under 50 cm⁻¹ neither a Grüneisen parameter nor a slope counts as a value, since a small error in the forces can change them much.", "In our tests, two codes' Grüneisen parameters differed by up to 0.15 for lines above 170 cm⁻¹, and mostly by up to 0.4 for those from 90 to 150, and none under 90 was compared. For a line near 90 cm⁻¹ that pressure softens fast, they were −5.9 and −4.4.", "Polar modes are taken at their transverse frequencies.", "The cell's angles change too, so the axes' changes needn't add up to the volume's.", "A negative frequency is an imaginary one.", "Wavevectors q are in the reciprocal axes of the conventional cell.", "The remaining notes are on the crystal's structure and ground state.", "r²SCAN puts Cu's and Ag's filled d levels too high, so such a compound's gap is typically 0.8 to 1.5 eV too narrow, and can close."], "caution": "Some of these results are doubtful; see the notes after them.", "values": {"highest_mode_slope_cm-1_per_GPa": 4.8, "highest_mode_gruneisen_parameter": 0.32, "least_gruneisen_parameter_of_modes_from_50_cm-1": 0.07, "modes": [{"frequency_cm-1": -6, "symmetry": "Bg", "allowed_in": "Raman", "gruneisen_parameter": null, "slope_cm-1_per_GPa": null, "kinetic_energy_and_motion": "Ag 97%"}, {"frequency_cm-1": 19, "symmetry": "Au", "allowed_in": "infrared", "gruneisen_parameter": null, "slope_cm-1_per_GPa": null, "kinetic_energy_and_motion": "Ag 97%"}, {"frequency_cm-1": 24, "symmetry": "Bg", "allowed_in": "Raman", "gruneisen_parameter": null, "slope_cm-1_per_GPa": null, "kinetic_energy_and_motion": "Ag 99%"}, {"frequency_cm-1": 35, "symmetry": "Au", "allowed_in": "infrared", "gruneisen_parameter": null, "slope_cm-1_per_GPa": null, "kinetic_energy_and_motion": "Ag 79%"}, {"frequency_cm-1": 35, "symmetry": "Ag", "allowed_in": "Raman", "gruneisen_parameter": null, "slope_cm-1_per_GPa": null, "kinetic_energy_and_motion": "Ag 98%"}, {"frequency_cm-1": 53, "symmetry": "Bu", "allowed_in": "infrared", "gruneisen_parameter": 3.9, "slope_cm-1_per_GPa": 3.0, "kinetic_energy_and_motion": "Ag 45%, O 36%"}, {"frequency_cm-1": 56, "symmetry": "Ag", "allowed_in": "Raman", "gruneisen_parameter": 3.1, "slope_cm-1_per_GPa": 2.5, "kinetic_energy_and_motion": "Ag 99%"}, {"frequency_cm-1": 64, "symmetry": "Bu", "allowed_in": "infrared", "gruneisen_parameter": 2.7, "slope_cm-1_per_GPa": 2.5, "kinetic_energy_and_motion": "Ag 84%"}, {"frequency_cm-1": 69, "symmetry": "Bg", "allowed_in": "Raman", "gruneisen_parameter": 0.8, "slope_cm-1_per_GPa": 0.8, "kinetic_energy_and_motion": "Ag 47%, O 41%"}, {"frequency_cm-1": 97, "symmetry": "Ag", "allowed_in": "Raman", "gruneisen_parameter": 2.6, "slope_cm-1_per_GPa": 3.7, "kinetic_energy_and_motion": "Ag 56%, O 34%"}, {"frequency_cm-1": 126, "symmetry": "Bg", "allowed_in": "Raman", "gruneisen_parameter": 1.4, "slope_cm-1_per_GPa": 2.5, "kinetic_energy_and_motion": "O 41%, Ag 36%, V 21%"}, {"frequency_cm-1": 130, "symmetry": "Au", "allowed_in": "infrared", "gruneisen_parameter": 1.0, "slope_cm-1_per_GPa": 1.8, "kinetic_energy_and_motion": "Ag 50%, O 35%"}, {"frequency_cm-1": 132, "symmetry": "Bu", "allowed_in": "infrared", "gruneisen_parameter": 2.8, "slope_cm-1_per_GPa": 5.3, "kinetic_energy_and_motion": "O 83%"}, {"frequency_cm-1": 161, "symmetry": "Ag", "allowed_in": "Raman", "gruneisen_parameter": 2.5, "slope_cm-1_per_GPa": 5.8, "kinetic_energy_and_motion": "O 68%, V 22%"}, {"frequency_cm-1": 165, "symmetry": "Bu", "allowed_in": "infrared", "gruneisen_parameter": 1.4, "slope_cm-1_per_GPa": 3.2, "kinetic_energy_and_motion": "O 46%, Ag 31%, V 19%"}, {"frequency_cm-1": 171, "symmetry": "Ag", "allowed_in": "Raman", "gruneisen_parameter": 1.95, "slope_cm-1_per_GPa": 4.8, "kinetic_energy_and_motion": "O 41%, V 29%, Ag 18%"}, {"frequency_cm-1": 190, "symmetry": "Bg", "allowed_in": "Raman", "gruneisen_parameter": 1.57, "slope_cm-1_per_GPa": 4.3, "kinetic_energy_and_motion": "O 71%"}, {"frequency_cm-1": 199, "symmetry": "Au", "allowed_in": "infrared", "gruneisen_parameter": 0.81, "slope_cm-1_per_GPa": 2.3, "kinetic_energy_and_motion": "O 69%, Ag 16%"}, {"frequency_cm-1": 201, "symmetry": "Ag", "allowed_in": "Raman", "gruneisen_parameter": 1.13, "slope_cm-1_per_GPa": 3.3, "kinetic_energy_and_motion": "O 57%, V 27%, P 16%"}, {"frequency_cm-1": 202, "symmetry": "Ag", "allowed_in": "Raman", "gruneisen_parameter": 1.12, "slope_cm-1_per_GPa": 3.3, "kinetic_energy_and_motion": "O 78%"}, {"frequency_cm-1": 214, "symmetry": "Bu", "allowed_in": "infrared", "gruneisen_parameter": 1.28, "slope_cm-1_per_GPa": 4.0, "kinetic_energy_and_motion": "O 58%, V 24%"}, {"frequency_cm-1": 233, "symmetry": "Bg", "allowed_in": "Raman", "gruneisen_parameter": 0.97, "slope_cm-1_per_GPa": 3.3, "kinetic_energy_and_motion": "O 70%, P 17%"}, {"frequency_cm-1": 247, "symmetry": "Ag", "allowed_in": "Raman", "gruneisen_parameter": 1.08, "slope_cm-1_per_GPa": 3.9, "kinetic_energy_and_motion": "O 69%, P 17%"}, {"frequency_cm-1": 258, "symmetry": "Bu", "allowed_in": "infrared", "gruneisen_parameter": 1.19, "slope_cm-1_per_GPa": 4.4, "kinetic_energy_and_motion": "O 74%"}, {"frequency_cm-1": 263, "symmetry": "Au", "allowed_in": "infrared", "gruneisen_parameter": 1.07, "slope_cm-1_per_GPa": 4.1, "kinetic_energy_and_motion": "O 97%"}, {"frequency_cm-1": 266, "symmetry": "Bg", "allowed_in": "Raman", "gruneisen_parameter": 0.07, "slope_cm-1_per_GPa": 0.3, "kinetic_energy_and_motion": "O 90%"}, {"frequency_cm-1": 295, "symmetry": "Bu", "allowed_in": "infrared", "gruneisen_parameter": 0.17, "slope_cm-1_per_GPa": 0.7, "kinetic_energy_and_motion": "O 61%, V 24%"}, {"frequency_cm-1": 324, "symmetry": "Au", "allowed_in": "infrared", "gruneisen_parameter": 0.29, "slope_cm-1_per_GPa": 1.4, "kinetic_energy_and_motion": "O 73%, V 26%"}, {"frequency_cm-1": 331, "symmetry": "Bg", "allowed_in": "Raman", "gruneisen_parameter": 0.64, "slope_cm-1_per_GPa": 3.1, "kinetic_energy_and_motion": "O 84%, V 15%"}, {"frequency_cm-1": 338, "symmetry": "Ag", "allowed_in": "Raman", "gruneisen_parameter": 0.34, "slope_cm-1_per_GPa": 1.7, "kinetic_energy_and_motion": "O 47%, V 45%"}, {"frequency_cm-1": 346, "symmetry": "Au", "allowed_in": "infrared", "gruneisen_parameter": 0.74, "slope_cm-1_per_GPa": 3.7, "kinetic_energy_and_motion": "O 95%"}, {"frequency_cm-1": 393, "symmetry": "Au", "allowed_in": "infrared", "gruneisen_parameter": 0.95, "slope_cm-1_per_GPa": 5.4, "kinetic_energy_and_motion": "O 82%, V 18%; stretches V–O"}, {"frequency_cm-1": 394, "symmetry": "Bg", "allowed_in": "Raman", "gruneisen_parameter": 0.86, "slope_cm-1_per_GPa": 4.9, "kinetic_energy_and_motion": "O 79%, V 18%; stretches V–O"}, {"frequency_cm-1": 409, "symmetry": "Ag", "allowed_in": "Raman", "gruneisen_parameter": 0.24, "slope_cm-1_per_GPa": 1.4, "kinetic_energy_and_motion": "O 94%"}, {"frequency_cm-1": 416, "symmetry": "Bu", "allowed_in": "infrared", "gruneisen_parameter": 0.44, "slope_cm-1_per_GPa": 2.6, "kinetic_energy_and_motion": "O 73%, V 27%"}, {"frequency_cm-1": 430, "symmetry": "Au", "allowed_in": "infrared", "gruneisen_parameter": 0.71, "slope_cm-1_per_GPa": 4.4, "kinetic_energy_and_motion": "O 95%"}, {"frequency_cm-1": 446, "symmetry": "Bu", "allowed_in": "infrared", "gruneisen_parameter": 0.38, "slope_cm-1_per_GPa": 2.4, "kinetic_energy_and_motion": "O 95%"}, {"frequency_cm-1": 466, "symmetry": "Bg", "allowed_in": "Raman", "gruneisen_parameter": 0.43, "slope_cm-1_per_GPa": 2.9, "kinetic_energy_and_motion": "O 98%"}, {"frequency_cm-1": 481, "symmetry": "Ag", "allowed_in": "Raman", "gruneisen_parameter": 0.24, "slope_cm-1_per_GPa": 1.7, "kinetic_energy_and_motion": "O 90%"}, {"frequency_cm-1": 521, "symmetry": "Bu", "allowed_in": "infrared", "gruneisen_parameter": 0.1, "slope_cm-1_per_GPa": 0.8, "kinetic_energy_and_motion": "O 69%, P 31%"}, {"frequency_cm-1": 544, "symmetry": "Ag", "allowed_in": "Raman", "gruneisen_parameter": 0.32, "slope_cm-1_per_GPa": 2.5, "kinetic_energy_and_motion": "O 76%, P 23%"}, {"frequency_cm-1": 575, "symmetry": "Bg", "allowed_in": "Raman", "gruneisen_parameter": 0.26, "slope_cm-1_per_GPa": 2.1, "kinetic_energy_and_motion": "O 63%, P 27%"}, {"frequency_cm-1": 577, "symmetry": "Au", "allowed_in": "infrared", "gruneisen_parameter": 0.33, "slope_cm-1_per_GPa": 2.7, "kinetic_energy_and_motion": "O 59%, P 30%"}, {"frequency_cm-1": 608, "symmetry": "Ag", "allowed_in": "Raman", "gruneisen_parameter": 0.2, "slope_cm-1_per_GPa": 1.8, "kinetic_energy_and_motion": "O 77%, P 22%"}, {"frequency_cm-1": 620, "symmetry": "Bu", "allowed_in": "infrared", "gruneisen_parameter": 0.2, "slope_cm-1_per_GPa": 1.8, "kinetic_energy_and_motion": "O 74%, P 22%"}, {"frequency_cm-1": 756, "symmetry": "Bu", "allowed_in": "infrared", "gruneisen_parameter": 0.12, "slope_cm-1_per_GPa": 1.3, "kinetic_energy_and_motion": "O 75%, V 21%; stretches V–O"}, {"frequency_cm-1": 791, "symmetry": "Ag", "allowed_in": "Raman", "gruneisen_parameter": 0.16, "slope_cm-1_per_GPa": 1.8, "kinetic_energy_and_motion": "O 77%, V 22%; stretches V–O"}, {"frequency_cm-1": 906, "symmetry": "Bu", "allowed_in": "infrared", "gruneisen_parameter": 0.1, "slope_cm-1_per_GPa": 1.3, "kinetic_energy_and_motion": "O 76%, V 22%; stretches V–O"}, {"frequency_cm-1": 917, "symmetry": "Ag", "allowed_in": "Raman", "gruneisen_parameter": 0.14, "slope_cm-1_per_GPa": 1.9, "kinetic_energy_and_motion": "O 71%, V 23%; stretches V–O"}, {"frequency_cm-1": 958, "symmetry": "Ag", "allowed_in": "Raman", "gruneisen_parameter": 0.39, "slope_cm-1_per_GPa": 5.4, "kinetic_energy_and_motion": "O 69%, P 29%; stretches P–O"}, {"frequency_cm-1": 958, "symmetry": "Bu", "allowed_in": "infrared", "gruneisen_parameter": 0.32, "slope_cm-1_per_GPa": 4.4, "kinetic_energy_and_motion": "O 94%; stretches P–O"}, {"frequency_cm-1": 971, "symmetry": "Bg", "allowed_in": "Raman", "gruneisen_parameter": 0.51, "slope_cm-1_per_GPa": 7.2, "kinetic_energy_and_motion": "O 59%, P 41%; stretches P–O"}, {"frequency_cm-1": 973, "symmetry": "Au", "allowed_in": "infrared", "gruneisen_parameter": 0.5, "slope_cm-1_per_GPa": 7.0, "kinetic_energy_and_motion": "O 59%, P 40%; stretches P–O"}, {"frequency_cm-1": 991, "symmetry": "Ag", "allowed_in": "Raman", "gruneisen_parameter": 0.32, "slope_cm-1_per_GPa": 4.5, "kinetic_energy_and_motion": "O 91%; stretches P–O"}, {"frequency_cm-1": 1025, "symmetry": "Bu", "allowed_in": "infrared", "gruneisen_parameter": 0.28, "slope_cm-1_per_GPa": 4.1, "kinetic_energy_and_motion": "O 62%, P 37%; stretches P–O"}, {"frequency_cm-1": 1038, "symmetry": "Bu", "allowed_in": "infrared", "gruneisen_parameter": 0.27, "slope_cm-1_per_GPa": 4.1, "kinetic_energy_and_motion": "O 66%, P 33%; stretches P–O"}, {"frequency_cm-1": 1063, "symmetry": "Ag", "allowed_in": "Raman", "gruneisen_parameter": 0.32, "slope_cm-1_per_GPa": 4.8, "kinetic_energy_and_motion": "O 60%, P 39%; stretches P–O"}], "bulk_modulus_GPa": 69, "percent_change_of_axes_for_1_percent_of_volume": {"a": 0.56, "b": 0.11, "c": 0.32}}, "structure": {"cell": {"a": 12.331, "b": 6.251, "c": 6.332, "beta": 90.43}, "sites": [["Ag", "8j", 0.1184, 0.2443, 0.1167], ["V", "4i", 0.3838, 0, 0.4111], ["P", "4i", 0.1523, 0, 0.6488], ["O", "4i", 0.0945, 0, 0.8614], ["O", "4i", 0.2769, 0, 0.678], ["O", "4i", 0.2979, 0, 0.2153], ["O", "4i", 0.4934, 0, 0.7062], ["O", "8j", 0.1186, 0.1983, 0.519]], "relaxed_in": "r²SCAN", "starting_structure": "a measured one from the Crystallography Open Database"}, "ground_state": {"method": "r²SCAN", "program": "dft", "energy_above_hull_meV_per_atom": 0, "magnetic_order": "none"}, "notes_on_the_results": {"notes": ["The lines at 19, 35 and 35 cm⁻¹ move too unevenly on the two sides to have a single slope. Squeezing and stretching give Grüneisen parameters of 29.24 and 16.39 at 19 cm⁻¹; 11.58 and 6.89 at 35 cm⁻¹; 12.81 and 7.30 at 35 cm⁻¹. Any other figure for such a line is the mean of the two sides', and counts as no value.", "The lowest frequency is too near zero to tell whether the crystal would distort, since for such a vibration a real one under 20 cm⁻¹ can't be told from an imaginary one.", "Its harmonic spectrum, by frozen waves, has a mode of 10i cm⁻¹ at q = (1/2, 0, 0), so the crystal may distort at 0 K, and all of this is for the undistorted structure."]}, "run_times": {"this_property": ["r²SCAN relaxation in a fixed cell, 7 runs (20 atoms, 144 k-points): from 14 s (1 step) to 34 s (7 steps) on 16 vCPUs (AMD EPYC), summing to 2.8 min.", "r²SCAN DFPT Γ-point phonons with their ground state, 3 runs (20 atoms, 72 k-points): 41 to 54 s each on 16 vCPUs (AMD EPYC), summing to 2.4 min.", "Together these used 84 vCPU-minutes."]}}